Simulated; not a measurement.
{"formula": "Mo0.5Sn0.5Ni3", "space_group": "Pmmn", "property": "random alloy", "of": {"alloy": "Mo1-xSnxNi3", "x": 0.5}, "method": {"name": "r²SCAN on a special quasirandom cell of 64 atoms, at 0 K and without the entropy of mixing", "program": "The DFT code, and icet 4.0 for the arrangement", "known_error": "We have no test on such alloys, and in our tests on eight alloys of two metals, the mixing energy missed the measured or fitted one by 17 meV per atom on average, and by 48 in Cu–Au."}, "notes": ["Neither end member was found to have moments, and the cell was calculated without spin.", "The distances are means over each shared site's 12 nearest atoms.", "r²SCAN puts grey tin, the reference for Sn, about 0.1 eV per atom too far below white tin, the metal (against the real difference in Mehl et al., arXiv:2010.07168). So a metal's formation energy can be about 0.1 eV too high for each Sn atom, as our fit to measured intermetallics also finds, with a wide scatter. That changes its energy above the hull only where elemental Sn is a competing phase."], "values": {"mixing_energy_meV_per_atom": 20.6, "interaction_parameter_eV_per_shared_site": 0.33, "formation_energy_eV_per_atom": -0.067, "density_g_per_cm3": 9.78, "volume_Å3_per_atom": 12.03, "volume_above_vegards_law_percent": 0.0, "mean_nearest_neighbour_distances_Å": {"Mo–Ni": 2.55, "Sn–Ni": 2.61}}, "structure": {"origin_choice": 2, "cell": {"a": 4.199, "b": 5.13, "c": 4.469}, "sites": [[{"Mo": 0.5, "Sn": 0.5}, "2a", 0.25, 0.25, 0.1627], ["Ni", "2b", 0.25, 0.75, 0.1765], ["Ni", "4e", 0.25, -0.0007, 0.6627]], "relaxed_in": "r²SCAN", "starting_structure": "one between the relaxed MoNi3 and Ni3Sn, both begun in the structure of MoNi3, which is a measured one from the Crystallography Open Database"}, "ground_state": {"method": "r²SCAN", "program": "dft", "energy_above_hull_meV_per_atom": 28}, "notes_on_the_results": {"notes": ["Among measured and predicted phases the hull is of MoNi3 (Pmmn), Ni3Sn2 (Pnma) and Ni, and lies 7 meV per atom below the end members in this structure, from which the mixing energy is taken.", "The mixing energy takes the end members on the cell's own k-points, and would be 20.7 meV per atom with them on their usual meshes. In our tests on small cells of metals, the k-points left errors of up to 4 meV per atom in the mixing energy.", "The structure is the supercell's average, in MoNi3's symmetry, and the atoms lie up to 0.10 Å from its sites. A learned potential took the relaxation's first steps, and DFT finished it.", "The formation energy is relative to bcc Mo, grey Sn and ferromagnetic fcc Ni."]}, "run_times": {"this_property": ["r²SCAN single point, 9 runs (8 atoms): from 6 s (336 k-points, light settings) to 19 s (336 k-points, spin-polarised, light settings) on 4 vCPUs (AMD EPYC), summing to 2.1 min.", "r²SCAN single point, 2 runs (16 atoms, 168 k-points, spin-polarised, light settings): 11 s each on 16 vCPUs (AMD EPYC).", "r²SCAN relaxation (8 atoms, 420 k-points, 5 steps): 8 s on 16 vCPUs (AMD EPYC).", "r²SCAN single point with band energies (8 atoms, 490 k-points, bands at 390 k-points): 9 s on 16 vCPUs (AMD EPYC).", "The learned potential PET-OMat, first guess at the structure, which DFT may not use (8 atoms): 10 s on 4 vCPUs (AMD EPYC).", "r²SCAN single point, 14 runs (8 atoms): from 8 s (336 k-points, light settings) to 35 s (336 k-points, spin-polarised, light settings) on 4 vCPUs (AMD EPYC), summing to 4.5 min.", "r²SCAN single point, 2 runs: 10 s (16 atoms, 168 k-points, spin-polarised, light settings) and 4.6 min (64 atoms, 5×5×5 k-mesh) on 16 vCPUs (AMD EPYC).", "r²SCAN relaxation, 2 runs (5 steps): 4 s (8 atoms, 360 k-points) and 3.7 min (64 atoms, 4×4×4 k-mesh) on 16 vCPUs (AMD EPYC).", "r²SCAN relaxation, 2 runs (8 atoms): 5 s (150 k-points, 3 steps) and 15 s (200 k-points, 6 steps) on 4 vCPUs (AMD EPYC).", "r²SCAN single point with band energies (8 atoms, 480 k-points, bands at 360 k-points): 8 s on 16 vCPUs (AMD EPYC).", "The learned potential PET-MAD, relaxations of the shaken end members, with the choice of their supercell (64 atoms): 34 s on 4 vCPUs (AMD EPYC).", "icet and the learned potential PET-MAD, search for a special quasirandom structure, and its relaxation to start DFT from (64 atoms): 36 s on 4 vCPUs (AMD EPYC).", "Together these used 3.0 vCPU-hours.", "Its runs, timed or not, include those on its pure end members."]}}